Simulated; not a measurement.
{"formula": "LuAsO4", "space_group": "I4_1/amd", "property": "lattice thermal conductivity", "of": {"temperature_K": 600}, "method": {"name": "the phonons' Boltzmann equation with three-phonon, four-phonon and isotope scattering, and wave-like tunnelling between branches, on forces from r²SCAN", "program": "The DFT code, phono3py 4.13 and FourPhonon 1.3, with our own scripts for the force constants", "known_error": "In our test of r²SCAN near 300 K on 44 crystals that are bonded in three dimensions, it lay typically 13% above single crystals' measured values and 50% above polycrystals', and one in ten was off by a factor of 2."}, "notes": ["The conductivity is a mean over directions, for the perfect lattice as it is at 0 K, whether or not that survives to this temperature.", "The force constants were fitted to the forces in 76 randomly displaced supercells, with Born charges found by perturbation theory with r²SCAN.", "The strongest bonds set the cubic forces' share, which says little of a loosely held atom.", "The carriers' medians are weighted by the heat that each mode carries, and that of the free path needn't be the product of the other two. These medians follow whichever modes still carry the heat, so more scattering can raise them.", "Branches are counted from the lowest at each wavevector.", "The phonons' mesh has 686 wavevectors, and a listed mode's share of the heat is that of all its equivalent wavevectors together. The modes nearest Γ also stand for the longer waves that the mesh misses, so their shares, and those of the lowest frequencies, depend on the mesh.", "Tunnelling between branches is in the conductivity, and is left out of the shares of the heat and of the medians.", "Wavevectors q are in the reciprocal axes of the conventional cell.", "The remaining notes are on the crystal's structure and ground state.", "The gap in r²SCAN is typically 20 to 30% too narrow, by our tests."], "structure": {"origin_choice": 2, "cell": {"a": 6.958, "c": 6.234}, "sites": [["Lu", "4a", 0, 0.75, 0.125], ["As", "4b", 0, 0.25, 0.375], ["O", "16h", 0, 0.067, 0.1976]], "relaxed_in": "r²SCAN", "starting_structure": "a measured one from the Crystallography Open Database"}, "values": {"conductivity_W_per_m_K": 5.2, "conductivity_by_axis_W_per_m_K": {"a": 4.8, "b": 4.8, "c": 6.0}, "isotopically_pure_conductivity_W_per_m_K": 5.2, "conductivity_in_100_nm_grains_W_per_m_K": 3.9, "conductivity_by_axis_within_one_100_nm_grain_W_per_m_K": {"a": 3.6, "b": 3.6, "c": 4.4}, "frequency_below_which_heat_is_carried_in_100_nm_grains_cm-1": {"50%": 76, "90%": 266}, "percent_of_heat_by_the_lowest_three_branches_in_100_nm_grains": 71, "lattice_thermal_diffusivity_mm2_per_s": 1.7, "isochoric_heat_capacity_MJ_per_m3_K": 2.98, "heat_carriers": {"median_free_path_nm": 23, "median_speed_km_per_s": 3.1, "median_lifetime_ps": 7.2, "percent_of_heat_capacity_that_carries_half_the_heat": 1.0}, "frequency_below_which_heat_is_carried_cm-1": {"50%": 65, "90%": 171}, "percent_of_heat_by_frequency_cm-1": {"0 to 50": 34, "50 to 100": 43, "100 to 150": 10, "150 to 200": 5, "200 to 250": 1, "250 to 300": 1, "300 to 350": 1, "350 to 400": 1, "over 400": 5}, "percent_of_heat_by_branch": {"1": 35, "2": 24, "3": 20, "4": 1, "5": 3, "6": 3, "7 to 36": 15}, "modes_that_carry_the_most_heat": [{"branch": 3, "at": "q = (1/7, 0, 1/7)", "equivalent_wavevectors": 8, "frequency_cm-1": 65, "speed_km_per_s": 6.2, "lifetime_ps": 11, "percent_of_heat": 4.4}, {"branch": 1, "at": "q = (1/7, 0, 0)", "equivalent_wavevectors": 4, "frequency_cm-1": 13, "speed_km_per_s": 1.9, "lifetime_ps": 190, "percent_of_heat": 3.9}, {"branch": 2, "at": "q = (1/7, 0, 0)", "equivalent_wavevectors": 4, "frequency_cm-1": 22, "speed_km_per_s": 3.2, "lifetime_ps": 61, "percent_of_heat": 3.6}, {"branch": 1, "at": "q = (1/7, 0, 1/7)", "equivalent_wavevectors": 8, "frequency_cm-1": 28, "speed_km_per_s": 2.9, "lifetime_ps": 37, "percent_of_heat": 3.4}, {"branch": 3, "at": "q = (1/7, 1/7, 1/7)", "equivalent_wavevectors": 8, "frequency_cm-1": 72, "speed_km_per_s": 5.8, "lifetime_ps": 9.0, "percent_of_heat": 2.8}, {"branch": 3, "at": "q = (1/7, 0, 0)", "equivalent_wavevectors": 4, "frequency_cm-1": 42, "speed_km_per_s": 6.0, "lifetime_ps": 12, "percent_of_heat": 2.5}, {"branch": 3, "at": "q = (0, 0, 1/7)", "equivalent_wavevectors": 2, "frequency_cm-1": 54, "speed_km_per_s": 6.9, "lifetime_ps": 15, "percent_of_heat": 2.4}, {"branch": 2, "at": "q = (1/7, 0, 1/7)", "equivalent_wavevectors": 8, "frequency_cm-1": 39, "speed_km_per_s": 3.8, "lifetime_ps": 14, "percent_of_heat": 2.2}], "heat_capacity_weighted_anharmonic_linewidth_percent_of_frequency": 3.0, "cubic_forces_at_classical_thermal_displacements_percent_of_harmonic": 20, "four_phonon_percent_of_heat_carrying_phonons_scattering": 9, "tunnelling_percent_of_conductivity": 8}, "ground_state": {"method": "r²SCAN", "program": "dft", "energy_above_hull_meV_per_atom": 0, "magnetic_order": "none"}, "notes_on_the_results": {"notes": ["The conductivity would be 12% higher without four-phonon scattering, and 1% higher in the relaxation-time approximation.", "Our own correction for the longest sound waves, which phono3py's mesh samples poorly, gives 12% of the conductivity.", "The grains' walls are taken to scatter every phonon. The conductivity in grains includes 0.44 W/(m K) of tunnelling, which was calculated again with the walls' scattering added to the modes' widths. The values by axis within one grain include tunnelling.", "Tunnelling isn't calculated again for the mean values without four-phonon scattering and with one isotope of each element, but is held at 0.44 W/(m K).", "By the fitted force constants, the lowest optical mode at Γ is 94 cm⁻¹, moving the atoms mostly perpendicular to c, with 100% of its kinetic energy on O; and the lowest mode of the waves that double the cell, at the zone-boundary point q = (0, 0, 1), is 59 cm⁻¹, moving the atoms mostly perpendicular to c, with 67% of its kinetic energy on Lu, 20% on As and 13% on O. A mode can be low because its atoms are heavy, so these shares needn't show which atom is held most loosely.", "A separate calculation of its harmonic spectrum, by frozen waves, found no imaginary mode at its own wavevectors."]}, "run_times": {"this_property": ["Drawing of randomly displaced supercells: 1 s on 4 vCPUs (AMD EPYC).", "r²SCAN single point, 41 runs: from 11 s (36 atoms, 2×2×2 k-mesh) to 98 s (48 atoms, 9 k-points) on 4 vCPUs, summing to 18 min.", "r²SCAN single point, 38 runs: from 7 s (60 atoms, 6 k-points) to 30 s (48 atoms, 12 k-points) on 16 vCPUs, summing to 8.0 min.", "r²SCAN single point (60 atoms, 9 k-points): 3 s on one H100 GPU.", "r²SCAN DFPT permittivity and Born charges with their ground state (12 atoms, 4×4×4 k-mesh, further k-points of its own for the field's response): 11 s on 4 vCPUs (AMD EPYC 9R45).", "phono3py and FourPhonon, phonon Boltzmann transport with three-phonon scattering and randomly sampled four-phonon processes, after a fit of force constants to given forces (12 atoms, 686 three-phonon q-points): 2.8 min on 16 vCPUs (AMD EPYC).", "Together these used 4.1 vCPU-hours and 3 s of an H100."]}}